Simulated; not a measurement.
{"formula": "LiBS3", "space_group": "Pnma", "property": "refractive index and optical absorption", "method": {"name": "r²SCAN by independent particles, moved to HSE06's gap, without excitons, local fields, phonons or spin–orbit coupling", "program": "dft", "known_error": "In our tests on 54 crystals with direct gaps over 1.2 eV, it missed the refractive index measured below the gap by 3% on average, while Abbe numbers were about a quarter too high, and absorption near the edge was often only half the measured."}, "notes": ["The onsets share the error of HSE06's gap. In our tests on 150 semiconductors to which it gave 1 to 4 eV, HSE06 missed the measured gap by 0.3 eV on average, and was up to about 1 eV too narrow in ionic ones.", "Coordinates of k are in the reciprocal axes of the conventional cell.", "The remaining notes are on the crystal's structure and ground state.", "The gap in r²SCAN is typically 20 to 30% too narrow, by our tests."], "caution": "The crystal's structure or ground state is in some doubt; see the notes after the results.", "structure": {"cell": {"a": 5.562, "b": 9.073, "c": 6.369}, "sites": [["Li", "4a", 0, 0, 0], ["B", "4c", 0.0098, 0.25, 0.3967], ["S", "4c", 0.3632, 0.25, 0.3765], ["S", "8d", 0.0867, 0.5866, 0.4243]], "relaxed_in": "r²SCAN", "starting_structure": "a calculated one from the Alexandria database"}, "values": {"refractive_index_at_long_wavelengths": 2.29, "electronic_permittivity": 5.24, "refractive_index_at_589_nm": 2.38, "refractive_index_at_589_nm_by_polarisation": {"along a": 2.33, "along b": 2.48, "along c": 2.31}, "birefringence_at_long_wavelengths": 0.159, "birefringence_at_589_nm": 0.169, "abbe_number": null, "onset_of_direct_absorption_at_1_per_μm_eV": 2.93, "onset_above_band_gap_eV": 0.58, "onset_of_direct_absorption_at_10_per_μm_eV": 4.95, "direct_absorption_at_589_nm_per_μm": 0, "efficiency_of_an_ideal_solar_cell_0.5_μm_thick_by_direct_absorption_percent": 5.3}, "ground_state": {"method": "r²SCAN", "program": "dft", "energy_above_hull_meV_per_atom": 33, "magnetic_order": "none"}, "notes_on_the_results": {"notes": ["Every transition is moved up by 0.83 eV, which makes the least direct gap 2.49 eV, as in HSE06. The band gap in HSE06 is 2.35 eV, and without phonons nothing is absorbed between the two.", "The transition across r²SCAN's least direct gap, at a point near k = (0.28, 0, 0), is weak: its Kane energy 2|p|²/m is 0.01 eV, as a mean over polarisations (0.00 along a, 0.03 along b and 0.00 along c). The first transition at that point whose mean Kane energy is 1 eV or more lies 2.88 eV higher.", "Direct absorption that is under 1 per μm, but can still matter in a thick piece, begins at the least direct gap of 2.49 eV.", "Some polarisation reaches 1 per μm at 2.78 eV, and at 3.14 eV all of them do, a spread of 0.36 eV. By axis, it is first reached at 3.14 eV along a, 2.78 eV along b and 2.94 eV along c.", "Up to 9 eV, the mean ε₂, smoothed by 0.1 eV, has peaks of 0.71 at 3.6 eV and 8.4 at 6.4 eV.", "The mean index rises by 0.0770 from 656 to 486 nm, for an Abbe number of 17.9, which doesn't count, since the crystal absorbs at or near those wavelengths.", "Sunlight (AM1.5G) offers 8.2 mA/cm² above the band gap of 2.35 eV, of which a film 500 nm thick on a mirror, with no reflection at its front, absorbs 2.8 by direct transitions. With only the radiative loss of a perfect absorber with that gap, a film's efficiency would be 5.3%.", "The remaining notes are on the crystal's structure and ground state.", "Learned potentials relaxed some other structures of this formula and put them higher, and DFT didn't calculate them, so one may still be lower."]}, "run_times": {"this_property": ["HSE06 single point with band energies (20 atoms, 36 k-points, bands at 5 k-points): 34 s on 16 vCPUs (Intel Xeon).", "r²SCAN single point with independent-particle optics (20 atoms, 75 k-points, 114 bands, k·p interpolation between the k-points): 81 s on 4 vCPUs (Intel Xeon).", "r²SCAN single point with independent-particle optics (20 atoms, 75 k-points, 1 k-point for the optics, 30 empty bands): 24 s on 4 vCPUs (Intel Xeon).", "Together these used 16 vCPU-minutes."]}}